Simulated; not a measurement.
{"formula": "Ba6In2O", "space_group": "Fm-3m", "property": "a calculation that gave no result", "of": {"calculation": "magnetocrystalline anisotropy", "settings": {"functional": "r2SCAN", "self-consistent": false}}, "method": {"name": "magnetocrystalline anisotropy, for the crystal as relaxed in r²SCAN", "program": "dft"}, "notes": ["The remaining notes are on the crystal's structure and ground state.", "r²SCAN can give a metal moments that are too large, or that the real one lacks, and can choose the wrong order."], "caution": "The crystal's structure or ground state is in some doubt; see the notes after the results.", "structure": {"cell": {"a": 11.235}, "sites": [["Ba", "24e", 0.24, 0, 0], ["In", "8c", 0.25, 0.25, 0.25], ["O", "4a", 0, 0, 0]], "relaxed_in": "r²SCAN", "starting_structure": "a calculated one from the Alexandria database"}, "ground_state": {"method": "r²SCAN", "program": "dft", "energy_above_hull_meV_per_atom": 57, "magnetic_order": "ferromagnetic", "kind_of_order_is_decided_in_this_method": false}, "notes_on_the_results": {"notes": ["No orbital moments are given, since the spins' response to spin–orbit coupling could not be solved. By its cubic symmetry the crystal has no anisotropy of second order.", "The remaining notes are on the crystal's structure and ground state.", "Another structure of this formula, one from Alexandria in space group P2_1/c, lies 32 meV per atom below the crystal.", "The magnetic order is undecided, since no order with opposed spins was tried."]}, "run_times": {"this_calculation": ["r²SCAN single point with force-theorem magnetic anisotropy, stopped by an error (9 atoms, 5×5×5 k-mesh, spin-polarised): 23 s on 16 vCPUs (AMD EPYC)."]}}